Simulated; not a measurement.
{"formula": "AlO(OH)", "space_group": "Pmn2_1", "property": "the elastic constants, and the bulk, shear and Young's moduli", "method": {"name": "small strains, starting from the crystal as relaxed in r²SCAN+D3", "program": "our DFT code", "run_in": "r²SCAN+D3", "as_run": ["Our DFT code strained the relaxed crystal, in r²SCAN+D3."], "in_general": "The cell is strained slightly along each independent direction, its atoms are relaxed, and the elastic constants are read from the stresses, in the ground state's own method and magnetic order. The moduli are Hill's means for a dense polycrystal at 0 K. They say how a perfect crystal gives at first, and nothing of when it yields or breaks. Our DFT code, VASP or ABINIT gives the forces and stresses, and our own scripts fit the constants to them. Outside our DFT code they also relax the atoms, and they correct VASP's stress for its cutoff."}, "notes": ["Our DFT code strained the relaxed crystal, in r²SCAN+D3."], "values": {"bulk_modulus_in_GPa": 180, "shear_modulus_in_GPa": 153, "Young's_modulus_in_GPa": 357}, "structure": {"cell": {"a": 2.825, "b": 4.208, "c": 4.697}, "sites": [["Al", "2a", 0, 0.225, 0], ["O", "2a", 0, 0.0017, 0.342], ["O", "2a", 0, 0.4996, 0.646], ["H", "2a", 0, 0.3039, 0.5173]], "relaxed_in": "r²SCAN+D3", "starting_structure": "a measured one from the Crystallography Open Database"}, "notes_on_the_results": {"notes": ["Elastic constants in GPa (atoms relaxed under strains of about 1%, x along a and y in the plane of a and b): C₁₁ = 443, C₁₂ = 74.3, C₁₃ = 103, C₂₂ = 358, C₂₃ = 50.6, C₃₃ = 377, C₄₄ = 180, C₅₅ = 138, C₆₆ = 136.", "A polycrystal, by Hill's mean: bulk modulus 180 GPa, shear modulus 153 GPa, Young's modulus 357 GPa, Poisson's ratio 0.17."]}, "run_times": {"this_calculation": ["Our DFT code, r²SCAN+D3 relaxation in a fixed cell for the elastic constants, 7 runs (8 atoms, 320 k-points): from 4 s (1 step) to 15 s (6 steps) on 4 vCPUs (AMD EPYC), summing to 84 s."]}}